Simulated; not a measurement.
{"material": "amorphous SiO₂/largely crystalline HfO₂ with an oxide layer of 75% U and 25% Te", "family": "dipole layers between amorphous silica and largely crystalline hafnia", "design": {"dopant": "Te", "codopant": "U", "share": 75}, "added_cations_1e14_per_cm2": {"Te": 1.81, "U": 5.44}, "method": "Learned potentials made this structure. NEP89 quenched the two films, and PET-MAD relaxed them, and then, with every mass set to 25 u, melted the middle of the stack at 5000 K, held it at 3200 K for 4.5 ps, cooled it to 1400 K in 9 ps and then to 100 K, and relaxed it. r²SCAN at 500 eV (PAW, Γ point, dipole correction) then relaxed it for up to 12 steps, towards 0.12 eV/Å. Atoms tagged 0 stayed where the potentials put them, and those tagged 2 moved as one body. The undoped stacks' and crystalline oxides' values were calculated beforehand in the DFT code, with the same PAW files. A threshold shift is the vacuum step of a blank, which is the same stack with a layer of HfO₂, less this stack's.", "check_against_measurements": "This method missed its check: for six elements, differences between mean shifts were 0.32 V off, where 0.25 was allowed and predicting no change gives 0.44. That supports a large change's direction, and not its size. The other quantities are unchecked. No measured shift was compared for Te. No measured shift was compared for U.", "limits": "There is no silicon channel, gate metal or fixed charge, and the layer was put at the interface by hand. The potentials have no explicit long-range electrostatics. PET-MAD's energies favour large dipoles more than r²SCAN's do, so it probably exaggerates differences between layers. The slab's free faces can set its gap. The melt's height is fixed by an assumed volume for each oxide, which the added thickness mostly repeats.", "note": "This is one small glass. Its step scatters from glass to glass by 0.6 to 1.2 V, depending on the layer, so only the mean of many is a prediction. A state's shares are as the DFT code divides it among the atoms, and another division would give other shares.", "zero_of_the_shifts": "The blank only adds HfO₂ to HfO₂, which should shift nothing, yet its vacuum step lies 0.26 ± 0.05 V from that of the stack with no layer, for an unknown cause. So the zero of these shifts is unsure by about that much, and those from the blank were mostly more negative than the measured ones.", "threshold_shift_of_all_cells_V": {"mean": -0.305, "standard_error": 0.071, "cells": 121, "mean_from_the_stack_with_no_layer": -0.029}, "r2SCAN": {"vacuum_step_hafnia_less_silica_eV": -1.408, "slab_gap_eV": 1.878, "highest_filled_state_shares": {"O": 0.94, "Si": 0.0, "Hf": 0.04, "U": 0.01, "Te": 0.0}, "lowest_empty_state_shares": {"O": 0.13, "Si": 0.0, "Hf": 0.01, "U": 0.87, "Te": 0.0}, "threshold_shift_V": 0.118, "largest_force_left_eV_per_angstrom": 0.109, "dopants": {"Te": {"effective_coordination_number": 2.97, "oxygen_bond_angstrom": 1.9, "share_of_its_oxygens_on_Si": 0.5, "share_of_its_oxygens_on_Hf": 0.33}, "U": {"effective_coordination_number": 4.38, "oxygen_bond_angstrom": 2.011, "share_of_its_oxygens_on_Si": 0.19, "share_of_its_oxygens_on_Hf": 0.59}}, "Si_O_Si_bridges": 44, "oxygens_on_one_Si": 8, "O_O_bonds": 0}, "structure_from_the_learned_potentials": {"cell_angstrom": [10.5, 10.5, 31.0], "elements": "O Si O Si O O O Si Si Si Si O O O O O O O Si O O O O O O O O Si Si O O O Si Si Si Si O O O O O Si O Si Si O O Si O O O Si Si Si O O Si O O O O O O O O O O Si Si O O Si O O O Hf Hf O O O O Hf Hf O O Hf O O O Hf Hf O Hf O O O O O O Hf Hf Hf O Hf Hf O O O O O O O O O Hf Hf Hf O O O O Hf Hf O O O Hf O O Hf O Hf Hf O Hf O O O O Hf O O O O U U O O U U O O O Te O U U Te O O O O O O O O O O O O O O O O", "tags": "000111001000100001110011001000101100001100001110000111111100111110111110122111221122221221111121112222111211111111122221222222111121212122122222111111111111111111111111111111", "positions_angstrom": [[5.39, 8.342, 6.075], [2.246, 3.444, 6.158], [2.34, 6.485, 8.143], [2.485, 9.005, 11.689], [9.116, 5.095, 10.899], [5.711, 10.215, 12.823], [1.194, 2.421, 5.441], [0.856, 8.887, 6.657], [8.954, 4.043, 9.681], [4.861, 2.137, 6.773], [2.404, 6.354, 6.513], [0.125, 1.775, 7.766], [9.574, 9.373, 10.692], [1.341, 10.381, 6.219], [5.27, 7.155, 8.39], [6.27, 3.005, 6.785], [5.158, 4.375, 8.633], [3.469, 3.661, 10.424], [1.622, 1.296, 11.434], [10.186, 6.821, 12.494], [3.773, 2.955, 5.866], [7.704, 4.504, 8.669], [5.03, 2.249, 13.339], [3.606, 4.658, 12.877], [3.962, 6.274, 6.145], [1.108, 8.76, 8.254], [2.499, 8.108, 10.333], [6.443, 4.4, 7.638], [5.823, 9.786, 6.688], [7.312, 9.922, 6.099], [7.321, 0.212, 10.341], [1.628, 7.661, 5.918], [6.583, 6.38, 14.094], [7.255, 1.766, 10.749], [0.986, 2.712, 8.746], [5.941, 8.342, 9.246], [6.418, 5.698, 6.646], [5.719, 9.681, 8.317], [2.71, 0.097, 11.411], [1.057, 8.923, 12.446], [4.353, 1.982, 8.324], [0.433, 1.247, 6.262], [5.031, 0.62, 6.215], [8.786, 10.09, 6.652], [10.165, 9.757, 12.17], [5.368, 8.514, 10.74], [3.678, 8.525, 12.663], [1.553, 7.498, 9.156], [9.752, 8.802, 6.389], [9.444, 0.815, 5.8], [1.853, 4.984, 5.823], [2.601, 3.989, 11.761], [0.017, 5.888, 11.226], [5.262, 8.728, 12.351], [0.201, 0.8, 12.008], [2.094, 2.56, 12.337], [6.285, 1.141, 13.364], [5.85, 2.47, 10.368], [0.121, 3.906, 9.393], [8.699, 10.322, 8.267], [7.562, 8.237, 9.414], [3.536, 0.647, 21.593], [6.081, 7.59, 13.144], [0.326, 6.754, 9.879], [1.552, 1.778, 9.902], [2.088, 3.343, 7.757], [1.385, 5.012, 11.528], [8.346, 9.645, 9.684], [4.656, 3.097, 9.481], [8.513, 2.554, 10.12], [7.372, 1.776, 12.346], [5.295, 6.881, 6.788], [7.454, 9.333, 16.164], [7.81, 0.542, 25.555], [7.482, 9.292, 23.742], [4.669, 5.778, 21.476], [0.567, 9.297, 17.624], [0.877, 7.669, 21.811], [10.251, 0.546, 25.504], [4.953, 9.298, 23.545], [4.136, 1.718, 16.422], [2.108, 4.089, 20.278], [1.119, 4.041, 24.03], [2.559, 4.04, 25.557], [5.0, 7.546, 25.504], [8.956, 5.792, 25.13], [6.612, 4.065, 18.033], [7.81, 4.041, 25.559], [2.232, 2.291, 23.743], [10.026, 2.235, 21.384], [7.324, 7.461, 20.238], [10.122, 1.034, 15.126], [5.193, 2.352, 18.04], [5.988, 0.527, 21.949], [2.56, 0.54, 25.556], [8.094, 6.63, 14.535], [3.624, 7.537, 21.652], [0.9, 0.492, 21.849], [7.482, 2.293, 23.743], [3.704, 5.791, 25.132], [3.705, 9.29, 25.13], [6.369, 4.043, 24.032], [7.232, 1.475, 17.49], [9.981, 5.848, 21.476], [9.911, 9.398, 21.37], [2.232, 9.292, 23.742], [3.671, 2.297, 19.516], [6.126, 7.458, 21.911], [8.839, 7.601, 21.627], [8.844, 4.033, 21.704], [3.254, 9.303, 19.899], [6.132, 4.019, 21.884], [5.644, 6.067, 15.377], [3.614, 3.97, 21.625], [4.873, 2.224, 21.449], [1.118, 0.542, 24.031], [8.956, 2.292, 25.132], [10.251, 4.047, 25.501], [10.205, 2.299, 23.546], [0.699, 9.538, 19.734], [7.81, 7.541, 25.556], [1.12, 7.542, 24.029], [8.955, 9.291, 25.131], [2.56, 7.54, 25.555], [10.204, 9.301, 23.545], [10.203, 5.8, 23.545], [4.726, 9.353, 21.42], [8.554, 9.009, 19.545], [8.887, 0.581, 21.304], [2.152, 7.527, 20.144], [2.232, 5.79, 23.742], [2.201, 0.582, 20.121], [6.369, 7.542, 24.031], [1.486, 7.584, 18.128], [6.369, 0.541, 24.03], [6.251, 2.321, 19.918], [7.482, 5.791, 23.744], [10.251, 7.547, 25.501], [10.374, 4.876, 14.169], [3.705, 2.291, 25.132], [4.954, 2.297, 23.548], [5.0, 4.046, 25.503], [5.0, 0.543, 25.503], [4.953, 5.8, 23.547], [8.742, 10.388, 15.399], [7.32, 10.422, 18.614], [5.388, 0.341, 18.459], [3.84, 6.892, 17.284], [1.962, 5.447, 16.864], [7.542, 3.999, 20.027], [0.898, 5.789, 20.126], [0.856, 4.043, 21.921], [6.746, 7.239, 18.07], [4.866, 3.994, 14.132], [6.12, 9.088, 19.973], [10.218, 6.627, 14.62], [5.426, 5.889, 17.629], [2.348, 1.478, 15.873], [9.118, 9.57, 13.36], [8.622, 5.784, 19.842], [1.928, 3.281, 15.821], [6.047, 5.724, 19.974], [8.92, 2.681, 19.612], [3.374, 5.814, 19.813], [9.349, 10.398, 17.641], [2.052, 6.344, 15.239], [1.629, 4.262, 18.239], [10.426, 5.917, 16.537], [1.063, 2.296, 20.029], [4.206, 4.316, 17.333], [6.996, 1.078, 14.775], [10.388, 8.63, 15.805], [1.819, 0.439, 17.515], [6.313, 4.908, 13.271]]}, "structure_after_r2SCAN": {"cell_angstrom": [10.5, 10.5, 31.0], "elements": "O Si O Si O O O Si Si Si Si O O O O O O O Si O O O O O O O O Si Si O O O Si Si Si Si O O O O O Si O Si Si O O Si O O O Si Si Si O O Si O O O O O O O O O O Si Si O O Si O O O Hf Hf O O O O Hf Hf O O Hf O O O Hf Hf O Hf O O O O O O Hf Hf Hf O Hf Hf O O O O O O O O O Hf Hf Hf O O O O Hf Hf O O O Hf O O Hf O Hf Hf O Hf O O O O Hf O O O O U U O O U U O O O Te O U U Te O O O O O O O O O O O O O O O O", "tags": "000111001000100001110011001000101100001100001110000111111100111110111110122111221122221221111121112222111211111111122221222222111121212122122222111111111111111111111111111111", "positions_angstrom": [[5.39, 8.342, 6.075], [2.246, 3.444, 6.158], [2.34, 6.485, 8.143], [2.453, 8.986, 11.688], [9.117, 5.099, 10.897], [5.775, 10.033, 12.836], [1.194, 2.421, 5.441], [0.856, 8.887, 6.657], [8.952, 4.042, 9.684], [4.861, 2.137, 6.773], [2.404, 6.354, 6.513], [0.125, 1.775, 7.766], [9.555, 9.368, 10.694], [1.341, 10.381, 6.219], [5.27, 7.155, 8.39], [6.27, 3.005, 6.785], [5.158, 4.375, 8.633], [3.451, 3.622, 10.402], [1.578, 1.267, 11.438], [10.253, 6.721, 12.564], [3.773, 2.955, 5.866], [7.704, 4.504, 8.669], [5.002, 2.032, 13.334], [3.619, 4.547, 12.868], [3.962, 6.274, 6.145], [1.108, 8.76, 8.254], [2.503, 8.102, 10.329], [6.443, 4.4, 7.638], [5.823, 9.786, 6.688], [7.312, 9.922, 6.099], [7.302, 0.22, 10.319], [1.628, 7.661, 5.918], [6.491, 6.163, 14.089], [7.247, 1.763, 10.765], [0.986, 2.712, 8.746], [5.941, 8.342, 9.246], [6.418, 5.698, 6.646], [5.719, 9.681, 8.317], [2.678, 0.076, 11.417], [1.022, 8.895, 12.433], [4.353, 1.982, 8.324], [0.433, 1.247, 6.262], [5.031, 0.62, 6.215], [8.786, 10.09, 6.652], [10.13, 9.726, 12.181], [5.364, 8.424, 10.75], [3.636, 8.492, 12.671], [1.553, 7.498, 9.156], [9.752, 8.802, 6.389], [9.444, 0.815, 5.8], [1.853, 4.984, 5.823], [2.592, 3.935, 11.742], [0.032, 5.858, 11.228], [5.231, 8.582, 12.36], [0.168, 0.772, 12.048], [2.071, 2.523, 12.337], [6.303, 0.979, 13.352], [5.85, 2.484, 10.388], [0.121, 3.906, 9.393], [8.699, 10.322, 8.267], [7.559, 8.242, 9.412], [3.388, 0.091, 21.534], [5.945, 7.374, 13.164], [0.336, 6.754, 9.902], [1.511, 1.763, 9.912], [2.088, 3.343, 7.757], [1.395, 4.975, 11.518], [8.337, 9.652, 9.682], [4.663, 3.091, 9.477], [8.508, 2.566, 10.164], [7.356, 1.702, 12.364], [5.295, 6.881, 6.788], [7.212, 9.056, 16.204], [7.665, -0.032, 25.51], [7.337, 8.718, 23.697], [4.52, 5.218, 21.435], [0.448, 8.75, 17.597], [0.723, 7.1, 21.749], [10.106, -0.027, 25.459], [4.808, 8.724, 23.501], [3.972, 1.187, 16.378], [1.97, 3.516, 20.243], [0.975, 3.468, 23.986], [2.414, 3.467, 25.512], [4.855, 6.973, 25.459], [8.811, 5.218, 25.086], [6.446, 3.536, 17.996], [7.665, 3.468, 25.514], [2.088, 1.718, 23.698], [9.888, 1.661, 21.354], [7.198, 6.906, 20.208], [10.108, 0.587, 15.313], [5.01, 1.853, 17.977], [5.84, -0.049, 21.884], [2.415, -0.033, 25.512], [7.996, 6.448, 14.521], [3.469, 6.965, 21.61], [0.756, -0.086, 21.801], [7.337, 1.72, 23.698], [3.56, 5.218, 25.087], [3.56, 8.717, 25.086], [6.225, 3.47, 23.987], [7.157, 0.984, 17.516], [9.85, 5.29, 21.435], [9.753, 8.834, 21.326], [2.087, 8.718, 23.697], [3.538, 1.763, 19.459], [5.976, 6.897, 21.856], [8.69, 7.033, 21.605], [8.692, 3.459, 21.664], [3.101, 8.734, 19.862], [6.008, 3.442, 21.807], [5.565, 5.766, 15.374], [3.478, 3.4, 21.59], [4.734, 1.646, 21.401], [0.974, -0.032, 23.986], [8.811, 1.719, 25.087], [10.106, 3.474, 25.456], [10.06, 1.725, 23.502], [0.544, 8.993, 19.674], [7.666, 6.968, 25.511], [0.975, 6.968, 23.984], [8.81, 8.718, 25.086], [2.415, 6.967, 25.51], [10.059, 8.727, 23.5], [10.058, 5.227, 23.5], [4.57, 8.786, 21.376], [8.4, 8.466, 19.534], [8.738, 0.024, 21.281], [2.01, 6.946, 20.098], [2.087, 5.217, 23.697], [2.042, 0.011, 20.083], [6.224, 6.968, 23.986], [1.329, 7.023, 18.085], [6.224, -0.032, 23.985], [6.112, 1.734, 19.851], [7.338, 5.217, 23.7], [10.106, 6.973, 25.456], [10.042, 4.559, 13.996], [3.56, 1.717, 25.088], [4.81, 1.724, 23.503], [4.855, 3.472, 25.458], [4.856, -0.03, 25.458], [4.808, 5.227, 23.502], [8.604, 10.049, 15.447], [7.12, 9.885, 18.573], [5.216, -0.202, 18.347], [3.695, 6.352, 17.282], [1.82, 4.854, 16.844], [7.394, 3.43, 19.999], [0.757, 5.212, 20.075], [0.708, 3.476, 21.873], [6.656, 6.702, 18.021], [4.829, 3.776, 14.094], [5.943, 8.51, 19.892], [10.108, 6.234, 14.627], [5.302, 5.394, 17.593], [2.206, 0.92, 15.792], [9.052, 9.5, 13.349], [8.483, 5.215, 19.822], [1.77, 2.711, 15.818], [5.904, 5.176, 19.918], [8.764, 2.112, 19.588], [3.232, 5.24, 19.768], [9.211, 9.825, 17.607], [1.911, 5.728, 15.192], [1.49, 3.658, 18.211], [10.337, 5.276, 16.503], [0.921, 1.727, 19.996], [4.055, 3.809, 17.262], [7.009, 0.885, 14.771], [10.245, 8.09, 15.748], [1.695, -0.13, 17.425], [6.284, 4.687, 13.264]]}, "run_times": ["melt and quench of 2 cells with the learned potential PET-MAD, 64 runs (174 atoms): 2,227 to 6,177 s each on 4 vCPUs (AMD EPYC, Intel Xeon).", "r²SCAN relaxation, 127 runs (174 atoms): 573 to 6,241 s each on 16 vCPUs (AMD EPYC, Intel Xeon).", "HSE06 single point, 4 runs (174 atoms): 844 to 1,177 s each on 16 vCPUs (AMD EPYC)."]}